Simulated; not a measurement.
{"formula": "Cr4Al3", "space_group": "I4/mmm", "property": "altermagnetism and spin splitting", "method": {"name": "r²SCAN", "program": "dft", "known_error": "Its classing of a given order agreed with a second analysis for all 137 antiferromagnets in our tests, so it is as sure as the calculated order and structure."}, "notes": ["The remaining notes are on the crystal's structure and ground state.", "r²SCAN puts the magnetic metals Cr, Fe and Co too low in energy beside many of their compounds, so one that has been made can seem unstable, most of all where that element is among its competing phases.", "r²SCAN can give a metal moments that are too large, or that the real one lacks, and can choose the wrong order."], "values": {"is_altermagnet": false, "largest_spin_moment_within_a_sphere_μB": 2.37}, "structure": {"cell": {"a": 3.016, "c": 20.786}, "sites": [["Cr", "4e", 0, 0, 0.1386], ["Cr", "4e", 0, 0, 0.4257], ["Al", "2a", 0, 0, 0], ["Al", "4e", 0, 0, 0.2902]], "relaxed_in": "r²SCAN", "starting_structure": "a calculated one from the Alexandria database"}, "ground_state": {"method": "r²SCAN", "program": "dft", "energy_above_hull_meV_per_atom": 84, "magnetic_order": "antiferromagnetic"}, "notes_on_the_results": {"notes": ["In the calculated order, spins are opposed in all of the Cr1–Cr2 pairs at 2.52 Å and in none of the Cr1–Cr1 pairs at 3.02 Å. An element's sites are numbered as they come in the structure. The real crystal's pattern can be another.", "It isn't an altermagnet, since a translation takes one spin's atoms to the other's, which makes the two spins' bands the same at every k-point. None of the orders that were searched is one."]}}